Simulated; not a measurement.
{"formula": "CsK2InCl4", "space_group": "P2/m", "property": "effective masses", "method": {"name": "r²SCAN+rVV10 without spin–orbit coupling or phonons, as the bare bands' conductivity masses, averaged over each edge's carriers at 300 K", "program": "The DFT code and BoltzTraP2 26.3.1", "known_error": "We have no test on bands as narrow as its holes', whose masses depend strongly on the functional, and whose real carriers often hop as small polarons, while in our tests the electrons' masses of 12 semiconductors were 8% off HSE06's."}, "notes": ["A carrier's mass is the harmonic mean over directions.", "The distance to the next band is the least at one k-point, among the states within 0.1 eV of the edge.", "Coordinates of k are in the reciprocal axes of the conventional cell.", "The remaining notes are on the crystal's structure and ground state.", "The gap of a halide in r²SCAN+rVV10 is typically 25 to 35% too narrow, by our tests."], "values": {"electron_mass_mₑ": 0.78, "electron_masses_by_direction_mₑ": {"along b": 0.62, "at 12° from [10−1]": 0.82, "at 13° from [101]": 1.0}, "electron_density_of_states_mass_mₑ": 0.76, "effective_density_of_conduction_states_at_300_K_per_cm3": 1.7e+19, "conduction_bottom_at": "zone-boundary point k = (0.5, 0, 0)", "distance_to_the_next_conduction_band_eV": 0.85, "hole_mass_mₑ": 5.2, "hole_masses_by_direction_mₑ": {"at 4° from c": 2.6, "along b": 7.1, "at 4° from the normal to the bc plane": 23}, "hole_density_of_states_mass_mₑ": 7.9, "effective_density_of_valence_states_at_300_K_per_cm3": 5.5e+20, "valence_top_at": "zone-boundary point k = (0.5, 0.5, 0)", "distance_to_the_next_valence_band_eV": 1.26}, "structure": {"cell": {"a": 7.797, "b": 4.508, "c": 8.005, "beta": 108.93}, "sites": [["Cs", "1a", 0, 0, 0], ["K", "1f", 0, 0.5, 0.5], ["K", "1g", 0.5, 0, 0.5], ["In", "1e", 0.5, 0.5, 0], ["Cl", "2m", 0.2557, 0, 0.7346], ["Cl", "2n", 0.2695, 0.5, 0.2733]], "relaxed_in": "r²SCAN+rVV10", "starting_structure": "a calculated one from the Alexandria database"}, "ground_state": {"method": "r²SCAN+rVV10", "program": "dft", "energy_above_hull_meV_per_atom": 75, "magnetic_order": "none"}, "run_times": {"this_property": ["r²SCAN+rVV10 single point with band energies (8 atoms, 32 k-points, bands at 63 k-points): 24 s on 4 vCPUs (Intel Xeon).", "r²SCAN+rVV10 single point with band energies, 4 runs (8 atoms, 32 k-points): from 9 s (bands at 258 k-points) to 15 s (bands at 320 k-points) on 16 vCPUs (Intel Xeon), summing to 48 s.", "BoltzTraP2, band interpolation and Boltzmann transport (8 atoms, 2 bands, 579 irreducible k-points): 4 s on 4 vCPUs (AMD EPYC).", "Together these used 15 vCPU-minutes."]}}